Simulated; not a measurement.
{"formula": "Sr2CrSbO6", "space_group": "Fm-3m", "property": "Mössbauer parameters", "of": {"nucleus": "121Sb"}, "method": {"name": "r²SCAN", "program": "dft", "known_error": "In our tests its isomer shifts missed 16 measured ones by 0.5 mm/s on average, and its quadrupole couplings missed 83 measured ones of various elements, three of them Sb's, by 10% in the median."}, "notes": ["The parameters are for atoms at rest. Velocities are for the γ ray of 37.13 keV. They are calculated without the U, on the structure and in the magnetic order that r²SCAN+U gave. The coupling is eQVzz, for the ground level's tabulated quadrupole moment Q of −543 mb (Stone, IAEA, INDC(NDS)-0833, 2021).", "The hyperfine field rests on the calculated magnetic order, leaves out its orbital and dipolar parts, and isn't given as a value. At Sb in Pd₂MnSb it was 15% too large (Phys. Rev. C 13, OSTI 7362589).", "The isomer shift is against InSb, from the density at the nucleus by a straight line that is fitted to the measured shifts of 16 sites. In our tests that line put InSb itself at +0.47 mm/s, and not at zero. How well it ranks similar crystals hasn't been tested.", "Spin–orbit coupling is left out, which can move the gradients at and beside Sb. In our tests it moved some heavy elements' by next to nothing, and Bi's in Bi₂Se₃ by over half.", "The gradients are those of the magnetic state, whose order, uneven filling of the orbitals or slight distortion can give a site a gradient or an asymmetry that the structure's symmetry forbids.", "The remaining notes are on the crystal's structure and ground state.", "In our tests on oxides, the gap in r²SCAN with a U missed measured ones by 0.5 eV on average, and was about as often too wide as too narrow.", "r²SCAN+U can choose the wrong magnetic order, or give one to a crystal that really has none."], "caution": "The crystal's structure or ground state is in some doubt; see the notes after the results.", "values": {"sites": {"Sb": {"isomer_shift_mm_per_s": 9.19, "quadrupole_coupling_mm_per_s": -0.01, "Vzz_1e21_V_per_m2": 0.014, "asymmetry": 0, "Vzz_axis": "along ⟨100⟩ (towards a neighbouring O)", "contact_hyperfine_field_T": null}}}, "structure": {"cell": {"a": 7.888}, "sites": [["Sr", "8c", 0.25, 0.25, 0.25], ["Cr", "4a", 0, 0, 0], ["Sb", "4b", 0.5, 0.5, 0.5], ["O", "24e", 0.2512, 0, 0]], "relaxed_in": "r²SCAN+U (U = 1 eV on Cr)", "starting_structure": "a calculated one from the Materials Project"}, "ground_state": {"method": "r²SCAN+U", "program": "dft", "energy_above_hull_meV_per_atom": 8, "magnetic_order": "antiferromagnetic"}, "notes_on_the_results": {"notes": ["At Sb the calculation gives a contact hyperfine field of size 1.2 T.", "By Löwdin's projections, Sb's valence shell holds 0.88 s and 1.79 p electrons, of which the p orbital along the axis of Vzz holds 0.60 electrons, and the two across it 0.60 each on average. These counts move charge from anions to cations, so they compare only between sites with like neighbours, and to about 0.03 electron. In our tests an imbalance of under 0.2 electron followed the gradient poorly. In a few test crystals an s electron was worth about −19 mm/s of shift, and a p electron +1.", "The structure's symmetry would allow no gradient at Sb, but the magnetic order, or a distortion too slight to be shown, breaks that symmetry.", "The remaining notes are on the crystal's structure and ground state.", "The crystal lies 8 meV per atom above another structure of this formula, one from the Materials Project in space group C2/m.", "In rougher runs, whose k-points may differ, another magnetic order lies only 1.3 meV per Cr above the one that is given, and has a gap in r²SCAN+U that is about 0.3 eV wider."]}, "run_times": {"this_property": ["r²SCAN single point, 2 runs (20 atoms, spin-polarised): 11 s (36 k-points) and 15 s (150 k-points) on 4 vCPUs (AMD EPYC).", "r²SCAN single point with electric field gradients (20 atoms, 150 k-points, spin-polarised): 44 s on 4 vCPUs (AMD EPYC).", "r²SCAN single point (20 atoms, 150 k-points, spin-polarised): 57 s on 4 vCPUs (AMD EPYC).", "Together these used 8.5 vCPU-minutes."]}}